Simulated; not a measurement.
{"formula": "Mg8In2Sn", "space_group": "C2/m", "property": "relaxed structure and formation energy", "method": {"name": "r²SCAN", "program": "dft", "known_error": "On alloys and other crystals with few anions or none in our tests, it missed measured formation enthalpies by 0.05 eV per atom and volumes by 1.5% on average. Its competing phases and elements may have used any of our builds. Put on one zero, their energies agreed within 0.13 meV per atom in nine of ten, but about one magnetic run in fifty ended in another state."}, "notes": ["A learned potential took the relaxation's first steps, and DFT finished it. No distortion of lower symmetry was looked for, except any that an order of spins or orbitals brings, so the crystal may be unstable against one.", "The values with spin–orbit coupling rest on a further run, with no atom moved. All the others leave it out.", "The hull is built from a list of measured and predicted phases of these elements, in the same method. Most of those were relaxed by a learned potential and then loosely by DFT, which in a few left the potential's cell as it was.", "The states at the Fermi level are averaged over about 0.1 eV.", "A label such as Mg1 counts that element's sites, in the structure's order.", "The formation energy is relative to hcp Mg, tetragonal In and grey Sn.", "Our list of phases has no other structure of this formula, so none was compared.", "r²SCAN puts grey tin, the reference for Sn, about 0.1 eV per atom too far below white tin, the metal (against the real difference in Mehl et al., arXiv:2010.07168). So a metal's formation energy can be about 0.1 eV too high for each Sn atom, as our fit to measured intermetallics also finds, with a wide scatter. That changes its energy above the hull only where elemental Sn is a competing phase."], "structure": {"cell": {"a": 16.164, "b": 4.486, "c": 7.139, "beta": 106.81}, "sites": [["Mg", "4i", 0.0926, 0, 0.4563], ["Mg", "4i", 0.1809, 0, 0.9143], ["Mg", "4i", 0.3597, 0, 0.8094], ["Mg", "4i", 0.4552, 0, 0.2711], ["In", "4i", 0.2774, 0, 0.354], ["Sn", "2a", 0, 0, 0]], "relaxed_in": "r²SCAN", "before_relaxation": {"source": "a calculated one from the Alexandria database", "space_group": "C2/m", "cell": {"a": 16.325, "b": 4.472, "c": 7.228, "beta": 106.11}, "sites": [["Mg", "4i", 0.0921, 0, 0.4569], ["Mg", "4i", 0.1807, 0, 0.9131], ["Mg", "4i", 0.3607, 0, 0.812], ["Mg", "4i", 0.4559, 0, 0.2721], ["In", "4i", 0.2774, 0, 0.3526], ["Sn", "2a", 0, 0, 0]]}}, "values": {"formation_energy_eV_per_atom": -0.094, "energy_above_hull_meV_per_atom": 58, "cohesive_energy_eV_per_atom": 2.07, "band_gap_eV": 0.0, "states_at_fermi_level_per_eV_per_atom": 0.38, "unenhanced_sommerfeld_coefficient_mJ_per_K2_per_mol_of_atoms": 0.9, "density_g_per_cm3": 3.64, "volume_Å3_per_atom": 22.52, "magnetic_order": "none", "formation_energy_with_spin_orbit_eV_per_atom": -0.095, "band_gap_with_spin_orbit_eV": 0.0, "states_at_fermi_level_with_spin_orbit_per_eV_per_atom": 0.38, "dimensions_of_bonding": 3, "is_polar": false, "nearest_neighbours_Å": {"Mg–In": 3.07, "Mg–Sn": 3.16}, "neighbours": {"Mg1": "3 In (2 at 3.10 and 1 at 3.27 Å), 8 Mg at 3.16 to 3.23 Å and 1 Sn at 3.17 Å [cuboctahedron]", "Mg2": "3 In (1 at 3.07 and 2 at 3.15 Å), 8 Mg at 3.15 to 3.19 Å and 1 Sn at 3.16 Å [cuboctahedron]", "Mg3": "3 In (2 at 3.13 and 1 at 3.14 Å), 7 Mg at 3.17 to 3.21 Å and 2 Sn at 3.20 Å [cuboctahedron]", "Mg4": "1 In at 3.10 Å, 9 Mg at 3.15 to 3.21 Å and 2 Sn at 3.18 Å [cuboctahedron]", "In": "10 Mg at 3.07 to 3.27 Å and 2 In at 3.35 Å [cuboctahedron]", "Sn": "12 Mg at 3.16 to 3.20 Å [cuboctahedron]"}, "lowest_mixture_of_other_formulas": [{"formula": "Mg3In", "space_group": "Pm-3m", "share_of_atoms": 0.727, "formation_energy_eV_per_atom": -0.111, "structure_is_from": "the Materials Project"}, {"formula": "Mg2Sn", "space_group": "Fm-3m", "share_of_atoms": 0.273, "formation_energy_eV_per_atom": -0.26, "structure_is_from": "the Materials Project"}], "energy_above_that_mixture_meV_per_atom": 58}, "notes_on_the_results": {"notes": ["The relaxed crystal is itself among the listed phases, one from Alexandria.", "No moments survive from a start with parallel spins."]}, "run_times": {"relaxation_and_ground_state": ["The learned potential PET-MAD, first guess at the structure, which DFT may not use (11 atoms): 15 s on 4 vCPUs (AMD EPYC).", "r²SCAN single point, 2 runs (11 atoms): 9 s (135 k-points, light settings) and 19 s (48 k-points, spin-polarised) on 4 vCPUs (AMD EPYC).", "r²SCAN single point, 2 runs (11 atoms): 9 s (135 k-points, spin-polarised, light settings) and 10 s (392 k-points) on 16 vCPUs (AMD EPYC).", "r²SCAN relaxation, 2 runs (11 atoms): 16 s (160 k-points, 8 steps) and 20 s (392 k-points, 6 steps) on 16 vCPUs (AMD EPYC).", "r²SCAN single point with band energies (11 atoms, 200 k-points, bands at 278 k-points): 15 s on 16 vCPUs (AMD EPYC).", "r²SCAN single point with density of states (11 atoms, 80 k-points, 640-point k-mesh for the density of states): 13 s on 16 vCPUs (AMD EPYC).", "r²SCAN+SOC single point with density of states (11 atoms, 80 k-points, 640-point k-mesh for the density of states): 35 s on 16 vCPUs (AMD EPYC).", "Together these used 34 vCPU-minutes."]}}